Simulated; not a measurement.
{"stack_from_the_bottom_up": "Ru(0001) | PdSi(010)", "subject": "The electrical resistance and the adhesion of a clean, sharp join of two conductors, as at the floor of a via in a chip's wiring.", "series": ["Sharp joins with Ru(0001) (what changes is the other conductor, and with it the match of the lattices)", "Sharp joins with PdSi(010) (what changes is the other conductor, and with it the match of the lattices)"], "method": {"structure": "Plane-wave PAW r²SCAN in our DFT code, at 0 K, with a smooth cutoff centred on 450 eV and no spin–orbit coupling. The slab has 168 atoms and 102 Å², with vacuum beyond it and a dipole correction. Its crystals share one plane lattice, at which each bulk was relaxed along the normal. Each lead's outer planes keep that bulk's spacing, and the upper ones move as one block. The rest was relaxed with 8 k-points in the plane and 0.2 eV of Gaussian smearing, without spin.", "search": "The learned potentials PET-MAD-XS and PET-MAD proposed forms, in 1,485 relaxations and short anneals. Those varied each crystal's translation and twin, and the number of each lead's atoms at its face (by whole formula units), which come from or go to its bulk. The first, independent searches ended 0.01 and 0.03 J/m² over PET-MAD's lowest, and others went on from their forms, so a lower one may well exist. r²SCAN relaxed 9 forms, and the lowest that kept both leads' crystals whole is given, whose start PET-MAD had put 0.01 J/m² over its own. The faces, their terminations and orientation, and the repeat were chosen, and not searched. The interfaces were kept sharp, so mixing and reaction weren't tried.", "resistance": "Landauer transmission at zero bias between two semi-infinite perfect crystals, from plane-wave PAW DFT in our DFT code, in r²SCAN, PBEsol and LAK (the meta-GGA of Lebeda, Aschebrock and Kümmel), all on one structure. The junction's potential comes from a slab of 320 atoms, with about 15 Å or more of each crystal, k-points that span 38 Å or more, a Gaussian smearing of 0.1 eV and no search for lower electronic states. Each crystal's potential comes from a bulk run of its own. The plane waves fade out smoothly around 450 eV in r²SCAN, 360 eV in PBEsol and 570 eV in LAK. The conductance per area, G, is averaged over the electrons' energies at 300 K, with the atoms at rest, and is summed over 56 inequivalent k-points in r²SCAN, on a fixed mesh of 18×6. With G₁ and G₂ the perfect crystals' ballistic conductances, the specific resistance is 1/G − (1/G₁ + 1/G₂)/2, a formula that takes the arriving electrons' directions to be randomised. 1 fΩ m² is 10⁻¹⁵ Ω m².", "adhesion": "The work of adhesion parts two materials. A bare lead is left with a perfect, pure face, for which any atoms come from or go to its bulk. Each half keeps the stack's plane lattice, and was shaken and relaxed by r²SCAN, with no search for reconstructions. The energies are single points with 18 k-points and 0.15 eV of smearing, extrapolated to none, each with a search for lower electronic states, which tries other magnetic orders in r²SCAN only. PBEsol and RPBE use r²SCAN's structures, scaled evenly to their own mean volume of the two leads."}, "checks_and_errors": {"resistance": "This method missed its lab check. On sharp joins of 27 pairs of elemental metals, the main method differed from the resistances measured in cold, mostly sputtered multilayers by a factor of 1.8 on average, with 16 too high, and several off by over threefold. A magnet counted by a quarter of the sum of its two spins' resistances. Without the 4 pairs that mix most in those samples the mean factor was 1.6. Where two pairs' measurements differ by over 75%, it ordered them rightly 83% of the time. Through a layer of h-BN it was many orders of magnitude under the one measurement, whose transferred sheet may not have been in clean contact. We found no usable measurement for a conducting liner, a residue or a compound's join. As a second code, SIESTA with TBtrans repeated 88 of our smaller junctions in PBEsol, on the same structures and by the same formula. Of those, 53 had a liner or residue, and 81 were drawn at random. It gave no result on 2 more. It hadn't finished 2 more. Our DFT code's whole resistance differed from SIESTA's by a median 1.9%, and by at most 17%.", "adhesion": "Works of adhesion missed our lab check, on 12 similar pairs, nearly all with Cu. Clean cells at 0 K differed from the measurements, most of which were made hot, by 99% of their size on average (10 too high).", "our_tests_of_these_stacks": "In 12 stacks, longer leads with refined k-points moved the resistance by under 4%, but by 9% through graphene. In eight, denser k-points moved the work by under 1%. Relaxing 4 Å more of each lead moved the work by up to 3%, and the resistance by up to 4% in six joins and by 5, 9 and 21% through three crystalline films. In 12 joins drawn at random, a search of twice the effort from another seed found a form over 0.01 J/m² lower once, by 0.02 J/m². Another orientation can change both values far more. ", "limits": "A real join is often rough, mixed or contaminated. A small repeat has no widely spaced misfit dislocations, and fixes the crystals' orientation and strain."}, "layers_in_r²SCAN": {"lower Ru": {"crystal": "hcp", "surface_cells": 16, "principal_strains_in_the_plane_percent": [1.6, -0.9], "strain_along_the_normal_percent": -0.2}, "upper PdSi": {"crystal": "MnP type", "axes_of_its_indices_A": [5.6, 3.4, 6.1], "surface_cells": 3, "principal_strains_in_the_plane_percent": [0.9, -1.6], "strain_along_the_normal_percent": 0.3, "least_angle_between_its_closest_rows_and_those_of_the_crystal_below_deg": 9}, "atoms_added_to_the_lower_and_the_upper_lead's_perfect_face": [0, 4]}, "resistance": {"by_method": {"r²SCAN": {"specific_resistance_fOhm_m2": 1.85, "conductance_per_fOhm_m2": 0.3157, "perfect_crystal's_ballistic_conductance_per_fOhm_m2": {"lower Ru": 1.67, "upper PdSi": 0.49}, "percent_of_channels_reflected": {"lower Ru": 81.1, "upper PdSi": 35.6}, "percent_that_must_reflect_for_want_of_a_channel_at_the_same_wavevector_of_this_cell": {"lower Ru": 70.0, "upper PdSi": 0.0}, "change_in_the_resistance_on_every_other_k_point_percent": 3.1}, "PBEsol": {"specific_resistance_fOhm_m2": 1.81, "conductance_per_fOhm_m2": 0.3193, "perfect_crystal's_ballistic_conductance_per_fOhm_m2": {"lower Ru": 1.66, "upper PdSi": 0.491}, "percent_of_channels_reflected": {"lower Ru": 80.8, "upper PdSi": 34.9}, "percent_that_must_reflect_for_want_of_a_channel_at_the_same_wavevector_of_this_cell": {"lower Ru": 71.0, "upper PdSi": 0.0}, "change_in_the_resistance_on_every_other_k_point_percent": 5.9}, "LAK": {"specific_resistance_fOhm_m2": 1.87, "conductance_per_fOhm_m2": 0.3135, "perfect_crystal's_ballistic_conductance_per_fOhm_m2": {"lower Ru": 1.68, "upper PdSi": 0.49}, "percent_of_channels_reflected": {"lower Ru": 81.3, "upper PdSi": 36.1}, "percent_that_must_reflect_for_want_of_a_channel_at_the_same_wavevector_of_this_cell": {"lower Ru": 71.0, "upper PdSi": 1.0}, "change_in_the_resistance_on_every_other_k_point_percent": 3.7}}, "range_across_methods_as_percent_of_their_mean": 3.3, "what_it_adds_to_a_via_of_10_by_10_nm_in_r²SCAN_ohm": 18.5, "specific_resistance_if_the_join_scattered_every_electron_at_random_from_r²SCAN's_leads_fOhm_m2": 1.32}, "adhesion": {"lower Ru | upper PdSi": {"work_of_adhesion_J_m2": {"r²SCAN": 3.63, "PBEsol": 3.87, "RPBE": 2.95}, "work_functions_of_the_parted_faces_in_r²SCAN_eV": {"lower half": 4.95, "upper half": 4.72}}}, "other_low_forms": [{"r²SCAN_energy_over_the_given_form_J_m2": 0.034, "atoms_added_to_the_lower_and_the_upper_lead's_perfect_face": [0, 2], "r²SCAN_specific_resistance_fOhm_m2": 1.81, "doubts": ["Some of these results are doubtful; see the notes after them."], "notes_on_the_results": {"doubts": ["In r²SCAN: a crystal's potential in the slab strays from its bulk's by over 0.15 eV somewhere, so the slab may be too short."]}}], "with_copper_for_comparison": {"Cu(111) | Ru(0001)": {"specific_resistance_fOhm_m2": {"r²SCAN": 1.05, "PBEsol": 1.06, "LAK": 1.04}, "work_of_adhesion_J_m2": {"r²SCAN": 3.33, "PBEsol": 3.56, "RPBE": 2.57}}, "Cu(111) | PdSi(010)": {"specific_resistance_fOhm_m2": {"r²SCAN": 1.02, "PBEsol": 0.989, "LAK": 1.04}, "work_of_adhesion_J_m2": {"r²SCAN": 2.44, "PBEsol": 2.6, "RPBE": 1.73}}}, "bonds_and_charges_in_r²SCAN": {"lower Ru | upper PdSi": {"spacing_of_the_two_first_layers_A": 2.19, "their_ranges_of_heights_A": [0.32, 0.82], "pairs_of_the_two_materials": {"Ru-Si": {"shortest_A": 2.35, "within_3.07_A": {"per_nm2": 22.5, "mean_A": 2.48}}, "Ru-Pd": {"shortest_A": 2.7, "within_3.41_A": {"per_nm2": 21.6, "mean_A": 2.91}}}, "atoms_at_the_interface": {"lower Ru": {"Ru": {"atoms": 16, "mean_bader_charge_e": -0.15}}, "upper PdSi": {"Si": {"atoms": 8, "mean_bader_charge_e": 0.6}, "Pd": {"atoms": 8, "mean_bader_charge_e": -0.46}}}}, "the leads' deeper relaxed planes": {"lower Ru": {"Ru": {"atoms": 32, "mean_bader_charge_e": 0.01}}, "upper PdSi": {"Si": {"atoms": 18, "mean_bader_charge_e": 0.65}, "Pd": {"atoms": 18, "mean_bader_charge_e": -0.6}}}, "net_bader_charge_e_per_nm2": {"lower Ru": -2.0, "upper PdSi": 2.0}}, "notes": ["In r²SCAN, PBEsol and LAK: a crystal's potential in the slab strays from its bulk's by over 0.15 eV somewhere, so the slab may be too short."], "structure": {"about": "The relaxed slab. Its first 32 atoms and its next 36 are perfect crystal, which the lower and the upper lead continue.", "cell_A": [[5.4958, 0.0, 0.0], [0.0, 18.5635, 0.0], [0.0, 0.0, 35.0]], "atoms_A": [["Ru", 0.0, -0.005, 8.627], ["Ru", 4.122, 2.316, 8.627], ["Ru", 2.748, 4.636, 8.627], ["Ru", 1.374, 6.957, 8.627], ["Ru", 0.0, 9.277, 8.627], ["Ru", 4.122, 11.598, 8.627], ["Ru", 2.748, 13.918, 8.627], ["Ru", 1.374, 16.239, 8.627], ["Ru", 2.748, -0.005, 8.627], ["Ru", 1.374, 2.316, 8.627], ["Ru", 0.0, 4.636, 8.627], ["Ru", 4.122, 6.957, 8.627], ["Ru", 2.748, 9.277, 8.627], ["Ru", 1.374, 11.598, 8.627], ["Ru", 0.0, 13.918, 8.627], ["Ru", 4.122, 16.239, 8.627], ["Ru", 1.374, 17.795, 6.5], ["Ru", 0.0, 1.551, 6.5], ["Ru", 4.122, 3.872, 6.5], ["Ru", 2.748, 6.192, 6.5], ["Ru", 1.374, 8.513, 6.5], ["Ru", 0.0, 10.833, 6.5], ["Ru", 4.122, 13.154, 6.5], ["Ru", 2.748, 15.474, 6.5], ["Ru", 4.122, 17.795, 6.5], ["Ru", 2.748, 1.551, 6.5], ["Ru", 1.374, 3.872, 6.5], ["Ru", 0.0, 6.192, 6.5], ["Ru", 4.122, 8.513, 6.5], ["Ru", 2.748, 10.833, 6.5], ["Ru", 1.374, 13.154, 6.5], ["Ru", 0.0, 15.474, 6.5], ["Si", 3.884, 18.323, 24.457], ["Si", 3.884, 5.947, 24.457], ["Si", 3.884, 12.135, 24.457], ["Si", 1.136, 1.962, 24.457], ["Si", 1.136, 8.149, 24.457], ["Si", 1.136, 14.337, 24.457], ["Pd", 4.826, 15.963, 24.457], ["Pd", 4.826, 3.587, 24.457], ["Pd", 4.826, 9.775, 24.457], ["Pd", 2.078, 16.698, 24.457], ["Pd", 2.078, 4.322, 24.457], ["Pd", 2.078, 10.51, 24.457], ["Si", 0.312, 17.431, 26.188], ["Si", 0.312, 5.056, 26.188], ["Si", 0.312, 11.243, 26.188], ["Si", 3.06, 15.229, 26.188], ["Si", 3.06, 2.853, 26.188], ["Si", 3.06, 9.041, 26.188], ["Pd", 4.866, 1.228, 26.188], ["Pd", 4.866, 7.416, 26.188], ["Pd", 4.866, 13.604, 26.188], ["Pd", 2.118, 0.493, 26.188], ["Pd", 2.118, 6.681, 26.188], ["Pd", 2.118, 12.869, 26.188], ["Si", 3.884, 18.323, 27.919], ["Si", 3.884, 5.947, 27.919], ["Si", 3.884, 12.135, 27.919], ["Si", 1.136, 1.962, 27.919], ["Si", 1.136, 8.149, 27.919], ["Si", 1.136, 14.337, 27.919], ["Pd", 4.826, 15.963, 27.919], ["Pd", 4.826, 3.587, 27.919], ["Pd", 4.826, 9.775, 27.919], ["Pd", 2.078, 16.698, 27.919], ["Pd", 2.078, 4.322, 27.919], ["Pd", 2.078, 10.51, 27.919], ["Ru", 1.385, 17.769, 14.966], ["Ru", 5.459, 1.541, 14.907], ["Ru", 4.061, 3.838, 14.947], ["Ru", 2.776, 6.147, 15.091], ["Ru", 1.348, 8.543, 15.068], ["Ru", 5.478, 10.823, 14.957], ["Ru", 4.157, 13.21, 14.92], ["Ru", 2.769, 15.491, 14.945], ["Ru", 4.23, 17.748, 14.957], ["Ru", 2.744, 1.541, 14.926], ["Ru", 1.354, 3.851, 14.991], ["Ru", 5.474, 6.159, 15.223], ["Ru", 4.115, 8.567, 15.015], ["Ru", 2.677, 10.867, 15.06], ["Ru", 1.426, 13.212, 14.911], ["Ru", 0.015, 15.511, 14.941], ["Ru", 0.022, 0.0, 12.855], ["Ru", 4.107, 2.325, 12.83], ["Ru", 2.723, 4.649, 12.879], ["Ru", 1.378, 6.946, 12.937], ["Ru", 5.474, 9.259, 12.897], ["Ru", 4.12, 11.597, 12.893], ["Ru", 2.77, 13.928, 12.845], ["Ru", 1.391, 16.245, 12.874], ["Ru", 2.756, -0.017, 12.881], ["Ru", 1.36, 2.325, 12.865], ["Ru", 5.476, 4.639, 12.907], ["Ru", 4.108, 6.961, 12.942], ["Ru", 2.73, 9.277, 12.914], ["Ru", 1.364, 11.598, 12.877], ["Ru", 0.023, 13.932, 12.867], ["Ru", 4.124, 16.232, 12.843], ["Ru", 1.385, 17.796, 10.744], ["Ru", 0.001, 1.556, 10.732], ["Ru", 4.119, 3.89, 10.746], ["Ru", 2.746, 6.2, 10.766], ["Ru", 1.371, 8.509, 10.767], ["Ru", 5.488, 10.824, 10.758], ["Ru", 4.131, 13.145, 10.742], ["Ru", 2.743, 15.475, 10.734], ["Ru", 4.121, 17.795, 10.747], ["Ru", 2.739, 1.551, 10.742], ["Ru", 1.366, 3.884, 10.747], ["Ru", -0.003, 6.202, 10.793], ["Ru", 4.113, 8.511, 10.755], ["Ru", 2.75, 10.825, 10.77], ["Ru", 1.373, 13.147, 10.74], ["Ru", 0.006, 15.475, 10.742], ["Si", 3.022, 18.48, 16.839], ["Si", 4.194, 7.149, 16.943], ["Si", 3.961, 11.795, 16.85], ["Si", 1.356, 2.159, 16.857], ["Si", 5.27, 4.409, 16.957], ["Si", 0.564, 14.357, 16.952], ["Pd", 4.595, 16.095, 17.635], ["Pd", 2.226, 4.389, 17.622], ["Pd", 4.878, 9.675, 17.621], ["Pd", 1.861, 16.542, 17.661], ["Pd", 3.939, 2.293, 17.234], ["Pd", 0.944, 11.892, 17.258], ["Si", 0.257, 17.483, 19.312], ["Si", 0.289, 5.085, 19.204], ["Si", 0.342, 11.224, 19.419], ["Si", 3.017, 15.165, 19.317], ["Si", 3.127, 2.889, 19.378], ["Si", 3.008, 9.043, 19.2], ["Pd", 4.924, 1.262, 19.642], ["Pd", 4.868, 7.415, 19.279], ["Pd", 4.949, 13.584, 19.208], ["Pd", 2.19, 0.567, 19.139], ["Pd", 2.133, 6.692, 19.253], ["Pd", 2.174, 12.822, 19.644], ["Si", 3.797, 18.303, 20.989], ["Si", 3.897, 5.973, 20.947], ["Si", 3.956, 12.1, 20.99], ["Si", 1.223, 2.0, 20.981], ["Si", 1.15, 8.12, 20.944], ["Si", 1.065, 14.367, 20.995], ["Pd", 4.764, 15.957, 21.009], ["Pd", 4.846, 3.668, 21.045], ["Pd", 4.811, 9.728, 21.006], ["Pd", 2.012, 16.716, 20.992], ["Pd", 2.082, 4.368, 20.986], ["Pd", 2.077, 10.429, 21.059], ["Si", 0.299, 17.431, 22.725], ["Si", 0.321, 5.082, 22.757], ["Si", 0.308, 11.232, 22.729], ["Si", 3.044, 15.236, 22.722], ["Si", 3.062, 2.868, 22.716], ["Si", 3.062, 9.01, 22.76], ["Pd", 4.874, 1.212, 22.699], ["Pd", 4.883, 7.403, 22.72], ["Pd", 4.87, 13.596, 22.765], ["Pd", 2.124, 0.503, 22.767], ["Pd", 2.135, 6.688, 22.727], ["Pd", 2.121, 12.888, 22.711], ["Si", 2.062, 9.67, 17.073], ["Pd", 2.926, 13.925, 17.229], ["Pd", 0.085, 0.099, 17.22], ["Si", 1.489, 6.945, 16.921]]}, "run_times": ["r²SCAN relaxation of a bulk crystal, in our DFT code (2 atoms): 7 s on 8 vCPUs (AMD EPYC).", "r²SCAN relaxation of a bulk crystal, in our DFT code (8 atoms): 64 s on 16 vCPUs (Intel Xeon).", "r²SCAN relaxation of the bulk crystals on their common plane lattice, in our DFT code (8 atoms): 75 s on 16 vCPUs (Intel Xeon).", "search for the stack's forms with the learned potentials PET-MAD-XS and PET-MAD, 6 runs (168 to 170 atoms): 1,207 to 2,195 s each on 16 vCPUs (AMD EPYC, Intel Xeon).", "r²SCAN relaxation of the stack, in our DFT code, 6 runs (164 to 172 atoms): 25 to 55 s each on one H100.", "r²SCAN single point of a strained bulk crystal, in our DFT code (8 atoms): 96 s on 16 vCPUs (Intel Xeon).", "r²SCAN relaxation of the stack, in our DFT code, 3 runs (166 to 170 atoms): 372 to 474 s each on 32 vCPUs (AMD EPYC, Intel Xeon).", "r²SCAN single point, in our DFT code, 2 runs (166 to 168 atoms): 82 to 100 s each on one H100.", "r²SCAN relaxation of one of the parted halves, in our DFT code, 2 runs (80 to 84 atoms): 93 to 117 s each on 16 vCPUs (AMD EPYC).", "r²SCAN single point, in our DFT code, 2 runs (80 to 84 atoms): 763 to 894 s each on 16 vCPUs (AMD EPYC).", "PBEsol relaxation of a bulk crystal, in our DFT code (2 atoms): 10 s on 8 vCPUs (AMD EPYC).", "PBEsol relaxation of a bulk crystal, in our DFT code (8 atoms): 160 s on 16 vCPUs (Intel Xeon).", "PBEsol single point, in our DFT code, 2 runs (80 to 84 atoms): 346 to 870 s each on 16 vCPUs (Intel Xeon).", "RPBE relaxation of a bulk crystal, in our DFT code (2 atoms): 7 s on 8 vCPUs (AMD EPYC).", "RPBE relaxation of a bulk crystal, in our DFT code (8 atoms): 156 s on 16 vCPUs (Intel Xeon).", "RPBE single point, in our DFT code, 2 runs (80 to 84 atoms): 424 to 1,407 s each on 16 vCPUs (Intel Xeon).", "PBEsol single point, in our DFT code (168 atoms): 45 s on one H100.", "RPBE single point, in our DFT code (168 atoms): 48 s on one H100.", "PBEsol single point of a strained bulk crystal, in our DFT code (8 atoms): 51 s on 16 vCPUs (Intel Xeon).", "RPBE single point of a strained bulk crystal, in our DFT code (8 atoms): 52 s on 16 vCPUs (Intel Xeon).", "r²SCAN transmission in our DFT code, 2 runs (318 to 320 atoms): 208 to 212 s each on one H100.", "PBEsol transmission in our DFT code (320 atoms): 178 s on one H100.", "LAK transmission in our DFT code (320 atoms): 303 s on one H100."]}